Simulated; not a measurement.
{"series": "Core levels of the products of the adsorption of O2 on Ge(100)", "what_changes": "how the surface is ended", "about": "These values are gathered from the members' own records, and the series may have further members that aren't given here. A pair of members is compared in the methods that have both. The methods disagree on it if two put it in opposite orders, each by more than any stated margin, and it's otherwise too close to tell if one is within that margin. Signs are counted likewise. A percentage is null where the mean size is within the margin. Agreement between methods doesn't show that they're right.", "quantities": [{"quantity": "O 1s binding energy from the clean face's vacuum level, in eV", "methods_and_checks": ["Plane-wave PAW DFT in VASP 6.6.1, as the difference of total energies with and without a core hole, corrected on a surface for the hole's periodic images. Each functional takes the same structure, which r²SCAN+rVV10 in our DFT code relaxed, mostly from a learned potential's proposal. Each element's binding energies are tied to one measured line, so the functionals' agreement on their size shows little, and it's their changes between members that test them. The runs have a frozen core, and on our test molecules r²SCAN's 2p shifts of Al, Si, P and S were on average 6 to 7% larger than all-electron PySCF's, by up to 0.6 eV, and some metals' were off by as large a share or more. A small shift whose initial- and final-state parts nearly cancel can be off by a larger one. A member with unlike atoms of an element gives the sort that its note names. Unless the quantity names an element, that atom can be of another element from one member to the next, as the one that binds comes first. Outside metals each face has its own zero, its vacuum level, so a change of binding energy between faces includes that of their potentials, and spectra wouldn't show it as it stands. Members can differ in their site and coverage, and their own records have the known errors."], "members": [{"member": "bare Ge(100), with buckled dimers (p(2×2))", "note": "1s of O, bonded to 3 Ge of the surface", "r²SCAN": 535.51, "HSE06": 535.41, "PBEsol": 535.59}, {"member": "Ge(100)-(2×1), with one H on each dimer atom", "note": "1s of O in O2, bonded to O, and to Ge of the surface; its own record has a doubt. Its energy was slow to settle, probably as electrons drifted into a level that the hole pulls down, so every functional's value may include some or all of that transfer.", "r²SCAN": 535.88, "HSE06": 535.96, "PBEsol": 535.95}, {"member": "Ge(100)-(2×1), with one OH and one H on each dimer, and every OH on the same side of the row", "note": "1s of O in O2, bonded to O, and to Ge of the surface; its own record has a doubt. Its energy was slow to settle, probably as electrons drifted into a level that the hole pulls down, so every functional's value may include some or all of that transfer.", "r²SCAN": 536.01, "HSE06": 536.14, "PBEsol": 536.07}], "agreement": {"margin": 0.1, "all methods": {"on_each_member's_sign": {"agree": 3, "disagree": 0}, "on_each_pair's_order": {"agree": 3, "disagree": 0}}, "HSE06 against r²SCAN": {"on_each_member's_sign": {"agree": 3, "disagree": 0}, "on_each_pair's_order": {"agree": 3, "disagree": 0}, "mean_difference": 0.0367, "mean_absolute_difference_as_percent_of_the_mean_size": 0.0, "mean_absolute_difference_in_changes_between_members_as_percent_of_their_mean_size": 46.0}, "PBEsol against r²SCAN": {"on_each_member's_sign": {"agree": 3, "disagree": 0}, "on_each_pair's_order": {"agree": 3, "disagree": 0}, "mean_difference": 0.07, "mean_absolute_difference_as_percent_of_the_mean_size": 0.0, "mean_absolute_difference_in_changes_between_members_as_percent_of_their_mean_size": 4.0}}}, {"quantity": "shift from the substrate's own line, of a surface atom that the species has changed, in eV", "methods_and_checks": ["Plane-wave PAW DFT in VASP 6.6.1, as the difference of total energies with and without a core hole, corrected on a surface for the hole's periodic images. Each functional takes the same structure, which r²SCAN+rVV10 in our DFT code relaxed, mostly from a learned potential's proposal. Each element's binding energies are tied to one measured line, so the functionals' agreement on their size shows little, and it's their changes between members that test them. The runs have a frozen core, and on our test molecules r²SCAN's 2p shifts of Al, Si, P and S were on average 6 to 7% larger than all-electron PySCF's, by up to 0.6 eV, and some metals' were off by as large a share or more. A small shift whose initial- and final-state parts nearly cancel can be off by a larger one. A member with unlike atoms of an element gives the sort that its note names. Unless the quantity names an element, that atom can be of another element from one member to the next, as the one that binds comes first. Outside metals each face has its own zero, its vacuum level, so a change of binding energy between faces includes that of their potentials, and spectra wouldn't show it as it stands. Members can differ in their site and coverage, and their own records have the known errors."], "members": [{"member": "bare Ge(100), with buckled dimers (p(2×2))", "note": "3d5/2 of surface Ge bonded to 2 Ge, and to 2 O of the species", "r²SCAN": 0.79, "HSE06": 0.83, "PBEsol": 0.73}, {"member": "Ge(100)-(2×1), with one H on each dimer atom", "note": "3d5/2 of surface Ge bonded to H and 2 Ge, and to O of the species", "r²SCAN": 0.68, "HSE06": 0.7, "PBEsol": 0.6}, {"member": "Ge(100)-(2×1), with one OH and one H on each dimer, and every OH on the same side of the row", "note": "3d5/2 of surface Ge bonded to O and 2 Ge, and to O of the species", "r²SCAN": 0.96, "HSE06": 0.99, "PBEsol": 0.87}], "agreement": {"margin": 0.1, "all methods": {"on_each_member's_sign": {"agree": 3, "disagree": 0}, "on_each_pair's_order": {"agree": 3, "disagree": 0}}, "HSE06 against r²SCAN": {"on_each_member's_sign": {"agree": 3, "disagree": 0}, "on_each_pair's_order": {"agree": 3, "disagree": 0}, "mean_difference": 0.03, "mean_absolute_difference_as_percent_of_the_mean_size": 3.7, "mean_absolute_difference_in_changes_between_members_as_percent_of_their_mean_size": 7.1}, "PBEsol against r²SCAN": {"on_each_member's_sign": {"agree": 3, "disagree": 0}, "on_each_pair's_order": {"agree": 3, "disagree": 0}, "mean_difference": -0.0767, "mean_absolute_difference_as_percent_of_the_mean_size": 9.5, "mean_absolute_difference_in_changes_between_members_as_percent_of_their_mean_size": 10.7}}}]}